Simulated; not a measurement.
{"formula": "NH4Cu(HSeO3)2Cl", "space_group": "Pnma", "property": "magnetic ground state among collinear orders", "method": {"name": "r²SCAN+U (U = 3 eV on Cu)", "program": "dft", "known_error": "It can choose the wrong order, or give one to a crystal that really has none, and on three antiferromagnets of divalent Cu in our tests, r²SCAN with a U made the strongest coupling 1.3 to 1.9 times the measured one. Its competing phases and elements may have used any of our builds. Put on one zero, their energies agreed within 0.13 meV per atom in nine of ten, but about one magnetic run in fifty ended in another state."}, "notes": ["The moments are spins alone, and a site's is that within a sphere whose radius is about 0.4 of its atom's shortest bond.", "A label such as O1 counts that element's sites, in the structure's order.", "In our tests on ten oxides and oxychlorides of divalent Cu, the gap in r²SCAN with a U missed measured ones by 0.4 eV on average, and was from 1.0 too narrow to 0.4 too wide."], "caution": "Some of these results are doubtful; see the notes after them.", "structure": {"cell": {"a": 8.967, "b": 12.081, "c": 7.277}, "sites": [["N", "4c", 0.1747, 0.25, 0.3501], ["H", "4c", 0.0795, 0.25, 0.428], ["H", "4c", 0.1424, 0.25, 0.2133], ["H", "8d", 0.0548, 0.5752, 0.6079], ["H", "8d", 0.2357, 0.1799, 0.3775], ["Cu", "4a", 0, 0, 0], ["Se", "8d", 0.192, 0.5763, 0.3407], ["Cl", "4c", 0.0235, 0.25, 0.952], ["O", "8d", 0.045, 0.5005, 0.2619], ["O", "8d", 0.1089, 0.634, 0.536], ["O", "8d", 0.209, 0.5276, 0.9399]], "relaxed_in": "r²SCAN+U (U = 3 eV on Cu)", "starting_structure": "a calculated one from the Materials Project"}, "values": {"magnetic_order": "antiferromagnetic", "kind_of_order_is_decided_in_this_method": true, "net_moment_μB_per_formula_unit": 0.0, "site_moments_μB": {"Cu": [0.72, -0.72], "O1": [0.04, -0.04], "O3": [0.05, -0.05]}, "list_of_orders": [{"order": "the ground state's order (spins opposed in all of the Cu–Cu pairs at 5.77 Å, all at 6.04 Å and none at 7.28 Å)", "energy_meV_per_magnetic_atom": -8.1}, {"order": "spins opposed in all of the Cu–Cu pairs at 5.77 Å, half at 6.04 Å and none at 7.28 Å", "energy_meV_per_magnetic_atom": -8.0}, {"order": "spins opposed in all of the Cu–Cu pairs at 5.77 Å, none at 6.04 Å and none at 7.28 Å", "energy_meV_per_magnetic_atom": -8.0}, {"order": "spins opposed in half of the Cu–Cu pairs at 5.77 Å, all at 6.04 Å and none at 7.28 Å", "energy_meV_per_magnetic_atom": -4.1}, {"order": "parallel spins", "energy_meV_per_magnetic_atom": 0}]}, "ground_state": {"method": "r²SCAN+U", "program": "dft", "energy_above_hull_meV_per_atom": 45}, "notes_on_the_results": {"notes": ["By their coarse meshes of k-points, the list's energies can be several meV off.", "Spins are opposed in all of the Cu–Cu pairs at 5.77 Å and in all at 6.04 Å. The spins form alternating (110) layers, 3.6 Å apart.", "This is the lowest state found from 13 collinear starts. The list's distances and energies, per Cu, are from rougher runs with fewer k-points, on the structure relaxed from parallel spins. With the two compared states relaxed and with the full k-points, this state lies 8.1 meV per Cu below parallel spins. The list leaves out further states, from −4.1 up.", "The electrons with a U may settle in several states, and this is the lowest that a search found in this cell."]}}